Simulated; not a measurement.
{"formula": "SrPt3ZnB", "space_group": "P6/mmm", "property": "electric field gradients and quadrupole couplings", "method": {"name": "r²SCAN", "program": "dft", "known_error": "These runs use's own PAW data, which differ from the ground state's."}, "notes": ["The gradients are for atoms at rest. Vzz is the tensor's principal value of largest size. A coupling is the size of eQVzz/h, for the isotope's tabulated quadrupole moment Q (Stone, IAEA, INDC(NDS)-0833, 2021). A site's number counts its element's sites in the structure's order.", "Spin–orbit coupling is left out, which can move the gradients at and beside Pt. In our tests it moved some heavy elements' by next to nothing, and Bi's in Bi₂Se₃ by over half.", "We haven't compared a gradient at Pt with measurement, so the known error doesn't cover it."], "caution": "Some of these results are doubtful; see the notes after them.", "structure": {"cell": {"a": 5.623, "c": 7.172}, "sites": [["Sr", "1a", 0, 0, 0], ["Sr", "1b", 0, 0, 0.5], ["Pt", "6i", 0.5, 0, 0.2938], ["Zn", "2c", "1/3", "2/3", 0], ["B", "2d", "1/3", "2/3", 0.5]], "relaxed_in": "r²SCAN", "starting_structure": "a calculated one, made by putting other elements into a structure from the Materials Project or the Crystallography Open Database and relaxing it with the learned potential PET-OMat"}, "values": {"sites": {"Sr1": {"Vzz_1e21_V_per_m2": 3.99, "asymmetry": 0.0, "isotope": "87Sr", "quadrupole_coupling_size_MHz": 29.4, "highest_NQR_line_MHz": 4.9}, "Sr2": {"Vzz_1e21_V_per_m2": 8.9, "asymmetry": 0.0, "isotope": "87Sr", "quadrupole_coupling_size_MHz": 65.7, "highest_NQR_line_MHz": 10.9}, "Pt": {"Vzz_1e21_V_per_m2": 15.2, "asymmetry": 0.54, "Vzz_axis": "at right angles to c"}, "Zn": {"Vzz_1e21_V_per_m2": -7.52, "asymmetry": 0.0, "isotope": "67Zn", "quadrupole_coupling_size_MHz": 22.2, "highest_NQR_line_MHz": 6.66}, "B": {"Vzz_1e21_V_per_m2": -0.03}}}, "ground_state": {"method": "r²SCAN", "program": "dft", "energy_above_hull_meV_per_atom": 0, "magnetic_order": "none"}, "notes_on_the_results": {"notes": ["At Pt, a coarser mesh of k-points changes the gradient by 13%.", "By Löwdin's projections in the DFT code, Pt's d orbitals hold 8.98 electrons, and dxy + dx²−y² − (dxz + dyz)/2 − dz² is −0.18, with z along the axis of Vzz. These counts move charge from anions to cations, so they compare only between sites with like neighbours, and to about 0.03 electron. A positive imbalance makes Vzz more positive, but uneven p orbitals, which aren't counted, often outweigh it.", "The gradient at Pt is what is left of large parts that cancel.", "At Sr1, Sr2, Zn and B, a coarser mesh of k-points may change the gradient by up to a quarter, or by 0.04 × 10²¹ V/m² where it is small.", "At B the asymmetry comes out as 0.00, and 11B's coupling and highest NQR line as 0.027 and 0.014 MHz. Only Vzz is given as a value, and it shows only that the gradient is near zero, since in a metal so small a one may be mostly the k-mesh's noise."]}, "run_times": {"this_property": ["r²SCAN single point with electric field gradients (12 atoms, 1,296 k-points): 94 s on 4 vCPUs (Intel Xeon).", "r²SCAN single point with electric field gradients on a coarser k-mesh as a check (12 atoms, 567 k-points): 16 s on 4 vCPUs (Intel Xeon).", "r²SCAN single point (12 atoms, 567 k-points): 23 s on 4 vCPUs (AMD EPYC).", "Together these used 8.9 vCPU-minutes."]}}